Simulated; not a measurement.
{"formula": "Y5Si2Te2", "space_group": "Cmce", "property": "magnetic moments under pressure", "method": {"name": "r²SCAN+rVV10, from cells of slightly less and more volume with the shape and atoms relaxed, at 0 K", "program": "dft", "known_error": "In our tests of r²SCAN on three strongly magnetic metals, the net moment's fall with pressure was within 12% of the measured one in two of them, but three times too small in YFe₂, and in 29 crystals whose d ln m/d ln V was 1 or more, another meta-GGA found no magnetic order in half, and typically differed by a factor of two in the rest."}, "notes": ["The values leave out spin–orbit coupling.", "The remaining notes are on the crystal's structure and ground state.", "r²SCAN+rVV10 can give a metal moments that are too large, or that the real one lacks, and can choose the wrong order."], "values": {"log_moment_slope_with_log_volume": 0.82, "hydrostatic_bulk_modulus_GPa": 63.4}, "structure": {"cell": {"a": 15.144, "b": 7.802, "c": 7.782}, "sites": [["Y", "4a", 0, 0, 0], ["Y", "16g", 0.1244, 0.1651, 0.3337], ["Si", "8f", 0, 0.1319, 0.6309], ["Te", "8d", 0.206, 0, 0]], "relaxed_in": "r²SCAN+rVV10", "starting_structure": "a calculated one from the Alexandria database"}, "ground_state": {"method": "r²SCAN+rVV10", "program": "dft", "energy_above_hull_meV_per_atom": 38, "magnetic_order": "ferromagnetic"}, "notes_on_the_results": {"notes": ["With 2% less and more volume (steps of 0.02 in ln V), and the shape and atoms relaxed, in the same magnetic order, the pressure changes by +1.32 and −1.21 GPa, which is a bulk modulus of 63.4 GPa. Each 1% of volume changes a by 0.27%, b by 0.36% and c by 0.36%.", "The integral of the spin density's size, which is 0.23 μB per atom, changes by −1.51% when squeezed and by +1.77% when stretched, so d ln m/d ln V is 0.82. The net moment changes by −0.008 and +0.016 μB per formula unit."]}, "run_times": {"this_property": ["r²SCAN+rVV10 relaxation in a fixed cell, 6 runs (18 atoms, 200 k-points, spin-polarised): from 29 s (2 steps) to 2.6 min (4 steps) on 16 vCPUs, summing to 6.7 min."]}}